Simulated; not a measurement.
{"series": "Adatoms on one layer of pseudomorphic Ru on W(110)", "what_changes": "the adatom", "about": "These values are gathered from the members' own records, and the series may have further members that aren't given here. A pair of members is compared in the methods that have both. The methods disagree on it if two put it in opposite orders, each by more than any stated margin, and it's otherwise too close to tell if one is within that margin. Signs are counted likewise. A percentage is null where the mean size is within the margin. Agreement between methods doesn't show that they're right.", "quantities": [{"quantity": "barrier for hopping, in the easiest direction, in eV", "methods_and_checks": ["Plane-wave PAW in the DFT code. Sites and paths were searched on a learned potential that was corrected to each member's first method, and were converged in every semilocal one, while any hybrid's values are single points. A barrier for hopping is the highest saddle on the lowest route that was found from the adatom's lowest site to a copy of it, less that site's energy. On flat faces, mostly of metals, r²SCAN+rVV10's barriers have a median error of 26% against 87 measurements, which misses our mark of 20%. No strained, capped, alloyed or partly covered metal was among them."], "members": [{"member": "Cu", "note": "Its own record lists a doubt. In r²SCAN+rVV10 its slab has a lower, reconstructed top layer, from which any adsorption energy counts.", "PBEsol": 0.635, "r²SCAN+rVV10": 0.708, "RPBE": 0.478}, {"member": "Mo", "note": "Its own record lists a doubt. In r²SCAN+rVV10 its slab has a lower, reconstructed top layer, from which any adsorption energy counts.", "PBEsol": 0.713, "r²SCAN+rVV10": 0.745, "RPBE": 0.688}], "agreement": {"margin": 0.02, "all methods": {"on_each_member's_sign": {"agree": 2, "disagree": 0}, "on_each_pair's_order": {"agree": 1, "disagree": 0}}, "r²SCAN+rVV10 against PBEsol": {"on_each_member's_sign": {"agree": 2, "disagree": 0}, "on_each_pair's_order": {"agree": 1, "disagree": 0}, "mean_difference": 0.0525, "mean_absolute_difference_as_percent_of_the_mean_size": 7.8, "mean_absolute_difference_in_changes_between_members_as_percent_of_their_mean_size": 52.6}, "RPBE against PBEsol": {"on_each_member's_sign": {"agree": 2, "disagree": 0}, "on_each_pair's_order": {"agree": 1, "disagree": 0}, "mean_difference": -0.091, "mean_absolute_difference_as_percent_of_the_mean_size": 13.5, "mean_absolute_difference_in_changes_between_members_as_percent_of_their_mean_size": 169.2}}}, {"quantity": "barrier for exchange with a surface atom, in eV", "methods_and_checks": ["Plane-wave PAW in the DFT code. Sites and paths were searched on a learned potential that was corrected to each member's first method, and were converged in every semilocal one, while any hybrid's values are single points. In an exchange the adatom takes a surface atom's place, and that atom becomes the adatom. On flat faces, mostly of metals, r²SCAN+rVV10's barriers have a median error of 26% against 87 measurements, which misses our mark of 20%. No strained, capped, alloyed or partly covered metal was among them."], "members": [{"member": "Cu", "note": "Its own record lists a doubt. In r²SCAN+rVV10 its slab has a lower, reconstructed top layer, from which any adsorption energy counts.", "PBEsol": 1.013}, {"member": "Mo", "note": "Its own record lists a doubt. In r²SCAN+rVV10 its slab has a lower, reconstructed top layer, from which any adsorption energy counts.", "PBEsol": 0.736, "r²SCAN+rVV10": 0.755, "RPBE": 0.703}]}, {"quantity": "adsorption energy, in eV", "methods_and_checks": ["Plane-wave PAW in the DFT code. Sites and paths were searched on a learned potential that was corrected to each member's first method, and were converged in every semilocal one, while any hybrid's values are single points. An adsorption energy is from the clean slab and the free atom, and is negative where the atom binds. Against 26 measured adsorption energies of metal atoms, nearly all on metals, r²SCAN+rVV10's median error is 26% (0.53 eV; always guessing the measured median gives 15%), and it binds too strongly in 21. That misses our mark of 10%."], "members": [{"member": "Cu", "note": "Its own record lists a doubt. In r²SCAN+rVV10 its slab has a lower, reconstructed top layer, from which any adsorption energy counts.", "PBEsol": -3.621, "r²SCAN+rVV10": -3.622, "RPBE": -2.688}, {"member": "Mo", "note": "Its own record lists a doubt. In r²SCAN+rVV10 its slab has a lower, reconstructed top layer, from which any adsorption energy counts.", "PBEsol": -6.126, "r²SCAN+rVV10": -4.974, "RPBE": -4.639}, {"member": "Ru", "note": "Its own record lists a doubt. In r²SCAN+rVV10 its slab has a lower, reconstructed top layer, from which any adsorption energy counts.", "PBEsol": -6.4, "r²SCAN+rVV10": -5.379, "RPBE": -4.827}, {"member": "W", "note": "Its own record lists a doubt, and the adatom is only metastable on the surface. In r²SCAN+rVV10 its slab has a lower, reconstructed top layer, from which any adsorption energy counts.", "PBEsol": -7.727, "r²SCAN+rVV10": -6.811, "RPBE": -6.215}], "agreement": {"margin": 0.02, "all methods": {"on_each_member's_sign": {"agree": 4, "disagree": 0}, "on_each_pair's_order": {"agree": 6, "disagree": 0}}, "r²SCAN+rVV10 against PBEsol": {"on_each_member's_sign": {"agree": 4, "disagree": 0}, "on_each_pair's_order": {"agree": 6, "disagree": 0}, "mean_difference": 0.772, "mean_absolute_difference_as_percent_of_the_mean_size": 12.9, "mean_absolute_difference_in_changes_between_members_as_percent_of_their_mean_size": 28.3}, "RPBE against PBEsol": {"on_each_member's_sign": {"agree": 4, "disagree": 0}, "on_each_pair's_order": {"agree": 6, "disagree": 0}, "mean_difference": 1.38, "mean_absolute_difference_as_percent_of_the_mean_size": 23.1, "mean_absolute_difference_in_changes_between_members_as_percent_of_their_mean_size": 15.4}}}]}